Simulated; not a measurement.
{"material": "TaCoB2", "space_group": "Pnma (62)", "method": "Plane-wave PAW DFT in our DFT code, on a perfect, fully ordered crystal, which may really be disordered, or stable only at another pressure or temperature. The main method, r²SCAN, relaxed it at 0 K within its space group, and searched its primitive cell for a lower electronic or magnetic state. Its Fermi surface is in r²SCAN, PBEsol, LAK (the meta-GGA of Lebeda, Aschebrock and Kümmel), HSE06 and r²SCAN with spin–orbit coupling, all from that structure and any moments, with no further search. Spin–orbit coupling is left out unless it's named. The interpolated bands were cut into sheets at a row of energies, for a thermal mean at 295 K, and Chambers's formula was summed over the electrons' semiclassical orbits on them, without magnetic breakdown. Except in any section on phonons, the scattering isn't calculated. Every state is assumed to have either the same mean free path λ or the same relaxation time, whose size then cancels from the weak-field Hall coefficient. In r²SCAN with spin–orbit coupling the sheets are the program's coarser ones, since the run with the usual ones failed. The Hall tensors for assumed scattering in r²SCAN with spin–orbit coupling, at 295 K, and any bands' parts of them, come instead from further runs, in which our own code summed the weak-field limit of Chambers's formula over the sheets' triangles, with no orbits. Those sheets were cut at the usual accuracy, though in r²SCAN with spin–orbit coupling without the program's optional refinement.", "definitions": "The Hall tensor R is that of E = (R B) × J, and is negative for electrons. Its mean is a third of its trace. The Hall density is 1/|eR|, from that mean, and counts the carriers only for a single round pocket. ρλ is the resistivity times an equal path, and its mean is that of the mean conductivity. The Hall mobility is the size of the mean R over the mean resistivity, so in an anisotropic metal it mixes directions. It's left out where the anisotropy is extreme, or puts it above the mobility for every choice of axes. The ballistic conductance is per area of the named plane. x lies along a, y in the plane of a and b, and z at right angles to both.", "tests": "Our tests, as shares of a Hall tensor's largest component (or of 0.5e-10 m³/C, if that is more), for assumed scattering: in the main method, finer meshes and sheets moved about 4,000 metals' tensors at 0 K by a median 0.3%, about one in 100 by over 10%, and the worst by 56%. Our own sum over the triangles stands in for the orbits where the usual sheets failed, where ρλ differs over tenfold between directions, or where the tensors at 0 and 295 K lie very far apart. In PBEsol, VASP with BoltzTraP2 repeated 131 cells of up to 8 atoms within a median 2.5% for equal paths and 5% for equal times, though a tenth were over about 20% off, and the worst 73%. The finer settings moved the mean transverse magnetoresistance at 100 T nm by a median 0.3% of itself and up to 20%, where it's over 0.001%. HSE06's k-mesh is twice as coarse as the others', and neither it nor the phonons' meshes were tested.", "lab_check": "Our Hall coefficients missed their lab check, which was fixed beforehand for equal paths. In 15 nonmagnetic compounds at room temperature, two of them silicides and none an aluminide, the main method's differed from the measured ones by a median 59%, with one sign wrong, and 5 of 14 elements' signs were wrong too. For equal times the compounds' differed by 57%, with no sign wrong. With the phonons' own scattering they differed by 39%, with no sign wrong, in the 14 that gave a value. Most of the measurements are of films or were read off figures, and three doubtful ones were left out. Other studies of three of our worst misses, which we looked for only afterwards, differ from those used by up to tenfold and lie nearer to ours, so these figures may overstate our errors up to twofold.", "doubts": ["Some of these results are doubtful; see the notes after them."], "with_the_phonons'_scattering": "Its phonons weren't calculated, so its stability is unchecked too.", "Hall_coefficient_at_295_K_for_assumed_scattering_1e-10_m3_C": {"r²SCAN": {"equal_mean_free_paths": {"field along a": 10.8, "field along b": 4.08, "field along c": 0.561, "mean": 5.16}, "equal_relaxation_times": {"field along a": 4.71, "field along b": 2.49, "field along c": -1.52, "mean": 1.89}}, "PBEsol": {"equal_mean_free_paths": {"field along a": 7.34, "field along b": 1.52, "field along c": 0.209, "mean": 3.03}, "equal_relaxation_times": {"field along a": 3.84, "field along b": 1.66, "field along c": -0.403, "mean": 1.7}}, "LAK": {"equal_mean_free_paths": {"field along a": 12.8, "field along b": 5.77, "field along c": 0.888, "mean": 6.48}, "equal_relaxation_times": {"field along a": 5.32, "field along b": 3.49, "field along c": -2.22, "mean": 2.2}}, "HSE06": {"equal_mean_free_paths": {"field along a": 18.2, "field along b": 8.38, "field along c": 3.93, "mean": 10.2}, "equal_relaxation_times": {"field along a": 14.3, "field along b": 10.5, "field along c": 2.19, "mean": 9.0}}, "r²SCAN with spin–orbit coupling": {"equal_mean_free_paths": {"field along a": 8.29, "field along b": 4.25, "field along c": -0.169, "mean": 4.12}, "equal_relaxation_times": {"field along a": 2.57, "field along b": 3.0, "field along c": 0.065, "mean": 1.88}}}, "its_mean_for_equal_paths": {"sign": "All 5 methods with a value have it positive, though they share that assumption.", "range_across_methods_1e-10_m3_C": 7.17, "as_percent_of_their_mean_size": 120.0}, "from_that_mean": {"r²SCAN": {"sign": "as of holes", "Hall_density_1e22_per_cm3": 1.21, "Hall_density_per_atom": 0.114, "Hall_mobility_for_each_nm_of_path_cm2_V_s": 1.75}, "PBEsol": {"sign": "as of holes", "Hall_density_1e22_per_cm3": 2.06, "Hall_density_per_atom": 0.194, "Hall_mobility_for_each_nm_of_path_cm2_V_s": 1.12}, "LAK": {"sign": "as of holes", "Hall_density_1e22_per_cm3": 0.963, "Hall_density_per_atom": 0.0904, "Hall_mobility_for_each_nm_of_path_cm2_V_s": 2.1}, "HSE06": {"sign": "as of holes", "Hall_density_1e22_per_cm3": 0.614, "Hall_density_per_atom": 0.0577, "Hall_mobility_for_each_nm_of_path_cm2_V_s": 2.77}, "r²SCAN with spin–orbit coupling": {"sign": "as of holes", "Hall_density_1e22_per_cm3": 1.51, "Hall_density_per_atom": 0.142, "Hall_mobility_for_each_nm_of_path_cm2_V_s": 1.3}}, "by_band_in_r²SCAN_for_equal_paths": {"about": "The bands near the Fermi level, upwards in energy, but for those with next to no part. Two that a screw axis sticks together on a face of the zone count as one.", "bands": [{"percent_of_the_conductivity": 55.6, "part_of_the_mean_Hall_coefficient_1e-10_m3_C": 16.2}, {"percent_of_the_conductivity": 44.4, "part_of_the_mean_Hall_coefficient_1e-10_m3_C": -11.0}]}, "magnetoresistance": {"about": "The rise of the resistivity in a field, in % and to no finer than 0.001, for equal paths. It depends only on the field times the path. A mean is over fields and currents along x, y and z. These values have no lab check.", "transverse_mean": {"r²SCAN": {"100 T nm": 2.9, "1000 T nm": 87.0}, "PBEsol": {"100 T nm": 2.8, "1000 T nm": 83.0}, "LAK": {"100 T nm": 2.9, "1000 T nm": 90.0}, "HSE06": {"100 T nm": 3.0, "1000 T nm": 97.0}, "r²SCAN with spin–orbit coupling": {"100 T nm": 2.6, "1000 T nm": 90.0}}, "longitudinal_mean": {"r²SCAN": {"100 T nm": 0.91, "1000 T nm": 16.0}, "PBEsol": {"100 T nm": 0.87, "1000 T nm": 16.0}, "LAK": {"100 T nm": 0.9, "1000 T nm": 15.0}, "HSE06": {"100 T nm": 0.93, "1000 T nm": 17.0}, "r²SCAN with spin–orbit coupling": {"100 T nm": 0.74, "1000 T nm": 16.0}}, "in_r²SCAN_at_100_T_nm": {"field along x": {"current along x": 0.92, "current along y": 3.1, "current along z": 3.7}, "field along y": {"current along x": 2.7, "current along y": 0.99, "current along z": 2.6}, "field along z": {"current along x": 2.6, "current along y": 2.7, "current along z": 0.8}}}, "Fermi_surface": {"r²SCAN": {"rho_lambda_1e-16_ohm_m2": {"along a": 35.3, "along b": 28.0, "along c": 26.5, "mean": 29.5}, "mean_speed_1e5_m_s": 2.37, "ballistic_conductance_1e15_S_m2": {"(001)": 0.268, "(100)": 0.216, "(010)": 0.256, "(110)": 0.258, "(101)": 0.25, "(011)": 0.262, "(111)": 0.259}}, "PBEsol": {"rho_lambda_1e-16_ohm_m2": {"along a": 30.5, "along b": 25.4, "along c": 25.8, "mean": 27.1}, "mean_speed_1e5_m_s": 2.26, "ballistic_conductance_1e15_S_m2": {"(001)": 0.281, "(100)": 0.247, "(010)": 0.281, "(110)": 0.284, "(101)": 0.272, "(011)": 0.287, "(111)": 0.284}}, "LAK": {"rho_lambda_1e-16_ohm_m2": {"along a": 38.7, "along b": 28.9, "along c": 27.0, "mean": 30.8}, "mean_speed_1e5_m_s": 2.38, "ballistic_conductance_1e15_S_m2": {"(001)": 0.26, "(100)": 0.199, "(010)": 0.248, "(110)": 0.248, "(101)": 0.237, "(011)": 0.253, "(111)": 0.248}}, "HSE06": {"rho_lambda_1e-16_ohm_m2": {"along a": 59.1, "along b": 35.5, "along c": 27.2, "mean": 36.6}, "mean_speed_1e5_m_s": 3.04, "ballistic_conductance_1e15_S_m2": {"(001)": 0.241, "(100)": 0.146, "(010)": 0.203, "(110)": 0.198, "(101)": 0.195, "(011)": 0.213, "(111)": 0.203}}, "r²SCAN with spin–orbit coupling": {"rho_lambda_1e-16_ohm_m2": {"along a": 36.6, "along b": 30.3, "along c": 29.2, "mean": 31.7}, "mean_speed_1e5_m_s": 2.14, "ballistic_conductance_1e15_S_m2": {"(001)": 0.244, "(100)": 0.207, "(010)": 0.236, "(110)": 0.24, "(101)": 0.233, "(011)": 0.242, "(111)": 0.241}}}, "at_0_K": {"Hall_coefficient_1e-10_m3_C": {"r²SCAN": {"equal_mean_free_paths": {"field along a": 16.1, "field along b": 8.73, "field along c": 2.88, "mean": 9.25}, "equal_relaxation_times": {"field along a": 6.55, "field along b": 4.04, "field along c": -1.86, "mean": 2.91}}}, "largest_change_of_a_component_with_finer_meshes_and_sheets_in_r²SCAN": {"equal_mean_free_paths": {"1e-10_m3_C": 0.018, "percent_of_the_largest_component": 0.1}, "equal_relaxation_times": {"1e-10_m3_C": 0.011, "percent_of_the_largest_component": 0.2}}}, "copper_calculated_likewise": {"Hall_coefficient_at_295_K_1e-10_m3_C": {"with_the_phonons'_scattering": {"r²SCAN": -0.399, "PBEsol": -0.389, "RPBE": -0.477}, "equal_mean_free_paths": {"r²SCAN": -0.357, "PBEsol": -0.358, "LAK": -0.35, "HSE06": -0.375}, "equal_relaxation_times": {"r²SCAN": -0.452, "PBEsol": -0.453, "LAK": -0.444, "HSE06": -0.472}}, "transverse_magnetoresistance_at_100_T_nm_percent": {"r²SCAN": 0.027, "PBEsol": 0.027, "LAK": 0.027, "HSE06": 0.028}}, "structure_in_r²SCAN": {"conventional_cell": {"lengths_A": [5.9044, 3.1383, 8.1091], "angles_deg": [90.0, 90.0, 90.0]}, "primitive_vectors_A": [[5.9044, 0.0, 0.0], [0.0, 3.1383, 0.0], [0.0, 0.0, 8.1091]], "fractional_sites": [["Ta", 0.1372, 0.25, 0.1324], ["Ta", 0.3628, 0.75, 0.6324], ["Ta", 0.8628, 0.75, 0.8676], ["Ta", 0.6372, 0.25, 0.3676], ["Co", 0.4921, 0.25, 0.8863], ["Co", 0.0079, 0.75, 0.3863], ["Co", 0.5079, 0.75, 0.1137], ["Co", 0.9921, 0.25, 0.6137], ["B", 0.1643, 0.25, 0.8293], ["B", 0.3357, 0.75, 0.3293], ["B", 0.8357, 0.75, 0.1707], ["B", 0.6643, 0.25, 0.6707], ["B", 0.2322, 0.25, 0.4247], ["B", 0.2678, 0.75, 0.9247], ["B", 0.7678, 0.75, 0.5753], ["B", 0.7322, 0.25, 0.0753]]}, "notes_on_the_results": {"doubts": ["In HSE06 the program warned of a possible lower state, with a gap or unpaired spins, though true metals can get that warning too. None was searched for.", "For a field along at least one axis, the Hall coefficient's sign depends on the scattering.", "In r²SCAN its bands' parts of the mean Hall coefficient for equal paths nearly cancel, so unequal scattering could change even its sign."]}, "run_times": ["r²SCAN relaxation of the crystal, with a search for lower electronic states, in our DFT code (16 atoms): 205 s on 32 vCPUs (AMD EPYC).", "r²SCAN Fermi sheets at 295 K, with their orbits in a magnetic field, in our DFT code (16 atoms): 270 s on 16 vCPUs (AMD EPYC).", "r²SCAN Fermi sheets at 0 K, with their orbits in a magnetic field, in our DFT code, 2 runs (16 atoms): 255 to 266 s each on 16 vCPUs (Intel Xeon).", "PBEsol Fermi sheets at 295 K, with their orbits in a magnetic field, in our DFT code (16 atoms): 161 s on 16 vCPUs (AMD EPYC).", "LAK Fermi sheets at 295 K, with their orbits in a magnetic field, in our DFT code (16 atoms): 337 s on 16 vCPUs (Intel Xeon).", "HSE06 Fermi sheets at 295 K, with their orbits in a magnetic field, in our DFT code (16 atoms): 262 s on 16 vCPUs (AMD EPYC).", "r²SCAN with spin–orbit coupling Fermi sheets at 295 K, with their orbits in a magnetic field, in our DFT code, in which at least one calculation stopped for want of memory: 1,075 s on 16 vCPUs (Intel Xeon).", "r²SCAN with spin–orbit coupling Fermi sheets at 295 K, with their orbits in a magnetic field, in our DFT code (16 atoms): 202 s on 16 vCPUs (AMD EPYC).", "r²SCAN with spin–orbit coupling Fermi sheets at 295 K, for the sum over their triangles, in our DFT code (16 atoms): 311 s on 16 vCPUs (Intel Xeon)."]}